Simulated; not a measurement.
{"formula": "Y2SnTe4", "space_group": "C2/m", "property": "refractive index and optical absorption", "method": {"name": "r²SCAN+rVV10 by independent particles, moved to HSE06's gap, without excitons, local fields, phonons or spin–orbit coupling", "program": "dft", "known_error": "In our tests on 54 crystals with direct gaps over 1.2 eV, it missed the refractive index measured below the gap by 3% on average, while Abbe numbers were about a quarter too high, and absorption near the edge was often only half the measured."}, "notes": ["If p, d or f levels of Te form a band edge, spin–orbit coupling mixes them, which can brighten a weak or forbidden transition, though not one that parity forbids, and can shrink the spread between polarisations.", "Coordinates of k are in the reciprocal axes of the conventional cell.", "The remaining notes are on the crystal's structure and ground state.", "Without spin–orbit coupling, a narrow gap in r²SCAN+rVV10 of a compound of Sb, Te, Hg or Tl can be too wide as well as too narrow."], "caution": "Some of these results are doubtful; see the notes after them.", "values": {"refractive_index_at_long_wavelengths": 3.26, "electronic_permittivity": 10.6, "refractive_index_at_589_nm": 4.34, "refractive_index_at_589_nm_by_polarisation": {"nearly perpendicular to the ab plane": 3.86, "along b": 4.51, "at 9° from a": 4.63}, "birefringence_at_long_wavelengths": 0.191, "birefringence_at_589_nm": 0.764, "abbe_number": null, "onset_of_direct_absorption_at_1_per_μm_eV": 1.47, "onset_above_band_gap_eV": 0.59, "onset_of_direct_absorption_at_10_per_μm_eV": 2.02, "direct_absorption_at_589_nm_per_μm": 19, "efficiency_of_an_ideal_solar_cell_0.5_μm_thick_by_direct_absorption_percent": 15.9}, "structure": {"cell": {"a": 16.38, "b": 4.383, "c": 7.599, "beta": 115.83}, "sites": [["Y", "4i", 0.2619, 0, 0.2768], ["Sn", "2a", 0, 0, 0], ["Te", "4i", 0.1236, 0, 0.4558], ["Te", "4i", 0.3628, 0, 0.0177]], "relaxed_in": "r²SCAN+rVV10", "starting_structure": "a calculated one from the Alexandria database"}, "ground_state": {"method": "r²SCAN+rVV10", "program": "dft", "energy_above_hull_meV_per_atom": 55, "magnetic_order": "none"}, "notes_on_the_results": {"notes": ["Every transition is moved up by 0.30 eV, which makes the least direct gap 1.41 eV, as in HSE06. The band gap in HSE06 is 0.87 eV, and without phonons nothing is absorbed between the two.", "The transition across r²SCAN+rVV10's least direct gap, at a point near k = (0.86, 0, −0.32), is weak: its Kane energy 2|p|²/m is 0.68 eV, as a mean over polarisations. The first transition at that point whose mean Kane energy is 1 eV or more lies 0.89 eV higher.", "Some polarisation reaches 1 per μm at 1.42 eV, and at 1.79 eV all of them do, a spread of 0.37 eV. The first polarisation lies at 43° from a and the last at 25° from a, 69° apart.", "Up to 8 eV, the mean ε₂, smoothed, has a peak of 14 at 3.0 eV.", "Light of 589 nm lies above the direct gap, so the index there is the real part of a complex one, which we haven't tested and which can change fast with the wavelength. The mean index doesn't rise from 656 nm to 486, where it is 4.07 and 3.96, so it has no Abbe number.", "Sunlight (AM1.5G) offers 52.1 mA/cm² above the band gap of 0.87 eV, of which a film 500 nm thick on a mirror, with no reflection at its front, absorbs 30.1 by direct transitions. With only the radiative loss of a perfect absorber with that gap, a film's efficiency would be 15.9%. With so indirect a gap a real film also absorbs with a phonon's help, as silicon does, and could be far more efficient.", "Spin–orbit coupling, which is left out, narrows the least direct gap by 0.09 eV, and may move the onsets by as much.", "The onsets share the error of HSE06's gap. In our tests on 27 semiconductors to which it gave under 1 eV, HSE06 missed the measured gap by 0.2 eV on average."]}, "run_times": {"this_property": ["HSE06 single point with band energies (7 atoms, 72 k-points, bands at 4 k-points): 37 s on 16 vCPUs (AMD EPYC).", "r²SCAN+rVV10 single point with independent-particle optics, 2 runs (7 atoms, 135 k-points): 35 s (1 k-point for the optics, 23 empty bands) and 11 min (53 empty bands) on 4 vCPUs (AMD EPYC).", "Together these used 55 vCPU-minutes."]}}